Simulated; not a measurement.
{"formula": "GeS2", "space_group": "Fdd2", "property": "dielectric response", "method": {"name": "r²SCAN perturbation theory for the field, and r²SCAN+rVV10 finite displacements for the vibrations, at 0 K", "program": "dft", "known_error": "In our tests against measurements, in r²SCAN, electronic permittivities of main-group and closed-shell compounds were typically 4% too high (65 crystals), and static ones under 20 were 4% off (85, mostly measured at room temperature)."}, "notes": ["The indices and the reflectance, at normal incidence, hold well below the gap and above the vibrations, and the polarisability is by Clausius and Mossotti's relation. A single permittivity is a mean over directions, and the single index and the reflectance follow from the mean electronic permittivity. The principal indices are listed lowest first, and the birefringence is their spread.", "Tensors have x along a and y in the plane of a and b, and a Born tensor is that of the atom at its site's listed position, with a row for each direction of the field. An element's sites are numbered in the structure's order.", "The listed frequencies are harmonic, at Γ and transverse, with each degenerate set given once. Stability away from Γ wasn't calculated.", "The static permittivity is for a cell that keeps its shape, so it leaves out any part from a piezoelectric strain.", "The remaining notes are on the crystal's structure and ground state.", "The gap in r²SCAN+rVV10 is typically 20 to 30% too narrow, by our tests."], "values": {"static_permittivity": 7.0, "electronic_permittivity": 4.84, "ionic_permittivity": 2.17, "refractive_index": 2.2, "principal_refractive_indices": [2.081, 2.234, 2.278], "birefringence": 0.197, "reflectance_below_the_gap": 0.141, "electronic_polarisability_Å3_per_formula_unit": 10.2, "static_permittivity_tensor": [[7.24, 0, 0], [0, 8.48, 0], [0, 0, 5.28]], "electronic_permittivity_tensor": [[4.99, 0, 0], [0, 5.19, 0], [0, 0, 4.33]], "born_charges_e": [{"site": "Ge1", "mean": 2.76, "tensor": [[2.77, -0.56, 0], [1.09, 3.47, 0], [0, 0, 2.03]]}, {"site": "Ge2", "mean": 2.71, "tensor": [[2.96, 0.86, 0.68], [0.23, 3.21, -0.18], [0.77, 0.46, 1.97]]}, {"site": "S1", "mean": -1.43, "tensor": [[-1.23, 0.74, -0.06], [0.47, -2.03, 0.04], [0.15, -0.24, -1.02]]}, {"site": "S2", "mean": -1.34, "tensor": [[-1.9, 0.14, 0.83], [0.13, -1.02, -0.07], [0.79, -0.08, -1.09]]}, {"site": "S3", "mean": -1.33, "tensor": [[-1.21, 0.39, 0.49], [0.54, -1.9, -0.64], [0.37, -0.58, -0.87]]}], "infrared_active_frequencies_cm-1": [37, 49, 53, 74, 95, 100, 100, 100, 104, 118, 129, 133, 137, 145, 145, 163, 174, 180, 183, 230, 339, 345, 348, 361, 366, 368, 370, 373, 376, 377, 388, 398, 403, 403, 408, 423, 433, 434], "permittivity_that_each_adds": [0.0, 0.0, 0.0, 0.01, 0.03, 0.0, 0.07, 0.03, 0.03, 0.01, 0.0, 0.05, 0.24, 0.35, 0.0, 0.0, 0.0, 0.02, 0.19, 0.0, 0.0, 0.18, 0.1, 0.12, 0.27, 0.0, 0.24, 0.02, 0.01, 0.06, 0.0, 0.01, 0.02, 0.0, 0.01, 0.01, 0.05, 0.01], "other_optical_frequencies_cm-1": [47, 100, 104, 119, 133, 180, 203, 346, 370, 376, 389, 413, 421], "highest_polar_longitudinal_frequency_cm-1": 442}, "measured": ["Measured: refractive index 2.3 (orthorhombic, single crystal, greatest principal value, yellow light).", "Measured: refractive index 2.25 (orthorhombic, single crystal, least principal value, yellow light)."], "structure": {"cell": {"a": 11.76, "b": 22.523, "c": 6.891}, "sites": [["Ge", "8a", 0, 0, 0], ["Ge", "16b", 0.1241, 0.1124, 0.2663], ["S", "16b", 0.0498, 0.4258, 0.3033], ["S", "16b", 0.0597, 0.3717, 0.8171], ["S", "16b", 0.0908, 0.2712, 0.4115]], "relaxed_in": "r²SCAN+rVV10", "starting_structure": "a calculated one from the Materials Project"}, "ground_state": {"method": "r²SCAN+rVV10", "program": "dft", "energy_above_hull_meV_per_atom": 7, "magnetic_order": "none"}, "notes_on_the_results": {"notes": ["Of the 2.17 that the ions add to the mean permittivity, 0.35 comes from the vibration at 145 cm⁻¹ (kinetic energy 59% S and 41% Ge), 0.27 from that at 366 cm⁻¹ (73% S and 27% Ge) and 0.24 from that at 370 cm⁻¹ (77% S and 23% Ge). The lowest vibration that adds 0.1 or more is at 137 cm⁻¹ (63% S and 37% Ge), and adds 0.24. The polar vibrations' mean frequency, weighted by what each adds and taken over inverse squares, is 186 cm⁻¹. That leaves out those under 100 cm⁻¹, which together add only 0.05.", "The lowest optical vibration's kinetic energy is 65% S and 35% Ge, and the highest one's 59% S and 41% Ge.", "The remaining notes are on the crystal's structure and ground state.", "The crystal lies 7 meV per atom above another structure of this formula, a measured one (COD 1528803) in space group I-42d."]}, "run_times": {"this_property": ["r²SCAN+rVV10 finite-difference Γ-point phonons with their ground state (18 atoms, 32 k-points): 59 s on one H100 GPU.", "r²SCAN DFPT permittivity and Born charges with their ground state (18 atoms, 32 k-points, 432-point k-mesh for the field's response in a reduced basis): 5.5 min on 16 vCPUs (AMD EPYC).", "Together these used 88 vCPU-minutes and 59 s of an H100."]}}